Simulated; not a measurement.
{"formula": "CHKN2", "space_group": "P2_12_12_1", "property": "Bader charges", "method": {"name": "r²SCAN+rVV10, with Bader's analysis of the density", "program": "our DFT code", "known_error": "In our tests on over 100 crystals, our DFT code's and VASP's mean charges of an element differed by 0.01 e in the median, and by about 0.3 e at most, in perchlorates, where our DFT code's match a calculation with all the electrons."}, "notes": ["Sites are numbered by element in the order of the structure's list, and are given only where an element's atoms differ by 0.05 e or more.", "A Bader charge is not an oxidation state: in a salt it's usually smaller, and in an alloy it also counts how the atoms share the space.", "Our own script averages the atoms' charges, and gives any maximum of the density on a bond between two like atoms of a non-metal or metalloid to those atoms.", "The remaining notes are on the crystal's structure and ground state.", "The gap in r²SCAN+rVV10 is typically 20 to 30% too narrow, by our tests."], "structure": {"cell": {"a": 7.059, "b": 8.863, "c": 8.89}, "sites": [["K", "4a", 0.0087, 0.2463, 0.1452], ["K", "4a", 0.2384, 0.106, 0.5094], ["C", "4a", 0.0185, 0.2548, 0.8097], ["C", "4a", 0.2291, 0.4413, 0.4951], ["N", "4a", 0.114, 0.4335, 0.3972], ["N", "4a", 0.1152, 0.8499, 0.703], ["N", "4a", 0.1324, 0.1574, 0.8301], ["N", "4a", 0.1371, 0.5607, 0.0908], ["H", "4a", 0.0752, 0.9533, 0.7442], ["H", "4a", 0.1729, 0.5209, 0.1955]], "relaxed_in": "r²SCAN+rVV10", "starting_structure": "a measured one from the Crystallography Open Database"}, "values": {"mean_charges_e": {"K": 0.86, "C": 1.69, "N": -1.5, "H": 0.45}, "charges_of_unlike_sites_e": {"N1": -1.53, "N2": -1.47, "N3": -1.53, "N4": -1.47}, "mean_basin_volumes_Å3": {"K": 19.7, "C": 7.4, "N": 19.7, "H": 3.0}}, "ground_state": {"method": "r²SCAN+rVV10", "program": "our DFT code", "energy_above_hull_meV_per_atom": 21, "magnetic_order": "none"}, "run_times": {"this_property": ["Our DFT code, r²SCAN+rVV10 single point with Bader charges (40 atoms, 72 k-points): 39 s on 16 vCPUs (AMD EPYC)."]}}